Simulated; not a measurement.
{"formula": "Ca4AsSe2I", "space_group": "P2/m", "property": "spin–orbit splittings at the band edges", "method": {"name": "r²SCAN with spin–orbit coupling", "program": "dft", "known_error": "In our tests on 11 semiconductors with no atom heavier than tellurium, r²SCAN's split-off energies were typically 5% under the measured ones (in Carrier and Wei, arXiv:cond-mat/0403409), while its gaps are usually too narrow, and its spin splittings have had only one test against measurement (Sakano et al., arXiv:1205.3005)."}, "notes": ["The bands, and so the gap, were made self-consistent with spin–orbit coupling, with no atom moved.", "The crystal has an inversion, which with time reversal keeps every level twofold, so no band's spins are split."], "caution": "The crystal's structure or ground state is in some doubt; see the notes after the results.", "values": {"r²SCAN_gap_without_the_coupling_eV": 0.89, "r²SCAN_gap_with_the_coupling_eV": 0.86, "valence_top_at": "Γ", "conduction_bottom_at": "Γ", "valence_spin_splitting_meV": 0, "valence_spin_splitting_coefficient_α_eV_Å": 0, "conduction_spin_splitting_meV": 0, "conduction_spin_splitting_coefficient_α_eV_Å": 0}, "structure": {"cell": {"a": 7.366, "b": 4.278, "c": 7.423, "beta": 108.74}, "sites": [["Ca", "2m", 0.2673, 0, 0.7813], ["Ca", "2n", 0.2495, 0.5, 0.2294], ["As", "1a", 0, 0, 0], ["Se", "1e", 0.5, 0.5, 0], ["Se", "1g", 0.5, 0, 0.5], ["I", "1f", 0, 0.5, 0.5]], "relaxed_in": "r²SCAN+rVV10", "starting_structure": "a calculated one from the Alexandria database"}, "ground_state": {"method": "r²SCAN+rVV10", "program": "dft", "energy_above_hull_meV_per_atom": 65, "magnetic_order": "none"}, "notes_on_the_results": {"notes": ["Without the coupling, neither edge is a threefold level that lies clear of the other bands, so no split-off energy is given.", "The remaining notes are on the crystal's structure and ground state.", "At its size, the gap in r²SCAN+rVV10 is typically 20 to 40% too narrow, by our tests, and can be under half the real one."]}, "run_times": {"this_property": ["r²SCAN single point, 2 runs (8 atoms): 9 s (48 k-points) and 21 s (168 k-points) on 4 vCPUs (Intel Xeon).", "r²SCAN single point with band energies (8 atoms, 120 k-points, bands at 191 k-points): 13 s on 16 vCPUs (Intel Xeon).", "r²SCAN single point with band energies (8 atoms, 120 k-points, bands at 22 k-points): 18 s on 4 vCPUs (Intel Xeon).", "r²SCAN+SOC single point with band energies (8 atoms, 80 k-points, with a search for the band edges over many further k-points): 20 s on 16 vCPUs (Intel Xeon).", "Together these used 12 vCPU-minutes."]}}